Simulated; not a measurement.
{"formula": "HfAuGa", "space_group": "P-6m2", "property": "phonon-limited electrical resistivity", "method": {"name": "Harmonic phonons and their coupling to the electrons by linear response in r²SCAN, without spin–orbit coupling, and then the Boltzmann equation, whose result our own script scales to the converged plasma energy", "program": "dft", "known_error": "In our tests it gave 0.35 to 1.6 times the measured resistivities of 37 compounds, and typically 0.85 times."}, "notes": ["The mesh of phonons stands for a supercell 13 Å wide. The electrons' smearing of 0.4 eV, with which the phonons were calculated, can hide a weak charge-density wave. For the sums over the Fermi surface, the phonons and their coupling were interpolated onto a much denser mesh.", "The resistivity that is given without an axis is the inverse of the conductivity's mean over directions, the mean free path is a mean too, and the plasma energy a root mean square.", "The wire is a square one along the best of three directions at right angles, whose walls scatter every electron diffusely. Wires in other directions may differ: in our two tests on cubic metals, they gave up to 7% more in NiAl, and about twice as much in ReO₃.", "In our tests on 20 superconductors, λ in r²SCAN was typically 1.5 times the value inferred from experiment.", "The remaining notes are on the crystal's structure and ground state.", "A real form can lie above another if it is made at high pressure or temperature. DFT can also misrank two forms, as r²SCAN puts rutile above anatase, and hcp Co above bcc."], "caution": "Some of these results are doubtful; see the notes after them.", "values": {"resistivity_300K_microohm_cm": 53, "resistivity_by_axis_300K_microohm_cm": {"a": 44, "c": 89}, "resistivity_rise_300K_percent_per_K": 0.35, "resistivity_77K_microohm_cm": 11, "resistivity_of_8nm_wire_along_best_of_three_axes_300K_microohm_cm": 97, "current_weighted_mean_free_path_300K_nm": 14, "drude_lifetime_300K_fs": 16, "electronic_thermal_conductivity_by_wiedemann_franz_300K_W_per_m_K": 14, "plasma_energy_eV": 2.4, "plasma_energy_by_axis_eV": {"a": 2.6, "c": 2.1}, "root_mean_square_fermi_speed_1e6_m_per_s": 0.34, "states_of_both_spins_at_fermi_level_per_eV_per_atom": 0.35, "electron_phonon_coupling_lambda": 0.33, "transport_electron_phonon_coupling": 0.3, "phonon_energy_below_which_half_of_the_transport_coupling_lies_meV": 11, "phonon_energy_below_which_half_of_the_resistivity_at_77K_lies_meV": 10}, "structure": {"cell": {"a": 4.323, "c": 6.715}, "sites": [["Hf", "1a", 0, 0, 0], ["Hf", "1b", 0, 0, 0.5], ["Au", "2h", "1/3", "2/3", 0.2114], ["Ga", "2i", "2/3", "1/3", 0.2919]], "relaxed_in": "r²SCAN", "starting_structure": "a calculated one from the Materials Project"}, "ground_state": {"method": "r²SCAN", "program": "dft", "energy_above_hull_meV_per_atom": 12, "magnetic_order": "none"}, "notes_on_the_results": {"notes": ["The density of states is averaged over much less than 0.1 eV, and a mean over that range differs from it.", "In μΩ cm, the resistivity is 1207 times the transport coupling, λ_tr, over the square of the plasma energy in eV, times 0.98 for how fully 300 K excites the phonons, and times 0.87 for the rest: the current favours the states that scatter least, and the bands change within kT of the Fermi level. The rise with temperature and the value at 77 K are by Ziman's formula, which at 77 K lay 10 to 80% above the full Boltzmann equation in our tests.", "The mean free path isn't scaled to the converged plasma energy, and its convergence with the mesh for the Fermi surface wasn't checked. With an eighth of the points on the mesh for the Fermi surface, the resistivity comes out within 1%, and the wire's differs by 5%. The full mesh's density of states is within 3% of the converged one. The phonons' own mesh wasn't refined. At q = (0.5, 0, 0) and q = (0.5, 0, 0.5) in the reciprocal axes of the cell that is given, where a distortion would double the primitive cell, the phonons are merely interpolated, so an instability there could be missed.", "The Fermi level lies on a narrow peak, where the density of states is 35% above its mean over about 0.2 eV either way. The smeared phonons don't feel that peak, and scattering would wash it out, so λ may be too high. Spin–orbit coupling is left out, which may matter with Au.", "The remaining notes are on the crystal's structure and ground state.", "The crystal lies 12 meV per atom above another structure of this formula, one from our own calculations in space group P6_3mc."]}, "run_times": {"this_property": ["r²SCAN single point, 2 runs (6 atoms): 7 s (108 k-points) and 23 s (1,152 k-points) on 4 vCPUs (AMD EPYC).", "r²SCAN relaxation (6 atoms, 486 k-points, 3 steps): 16 s on 4 vCPUs (AMD EPYC).", "r²SCAN DFPT electron–phonon coupling with its ground state, Boltzmann resistivity and Eliashberg equations (6 atoms, 486 k-points, 18-point q-mesh, 9,216-point fine k- and q-mesh): 40 min on 60 vCPUs (AMD EPYC).", "Together these used 40 vCPU-hours."]}}